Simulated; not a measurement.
{"material": "amorphous C₅₆H₂₈Si₁₁O₅ at 1.690 g/cm³", "family": "covalent amorphous films", "design": {"base": "C", "second": "O", "second_percent": 5, "third": "H", "third_percent": 28, "fourth": "Si", "fourth_percent": 11, "packing": 65}, "nominal_atomic_percent": {"C": 56.0, "H": 28.0, "O": 5.0, "Si": 11.0}, "method": "One cell of this glass, which learned potentials quenched from the melt and DFT then relaxed. One cell's values scatter about the glass's. Springs hindered gas molecules from forming while it was hot, and O from bonding to C or H. The density is an input. So fast a quench leaves far more dangling bonds than a real film has, and the composition may really crystallise or unmix. VASP then calculated the cells in r²SCAN+rVV10 at one k-point, without spin. A cell counts as relaxed if no force is over 0.15 eV/Å. A learned potential proposes how the ions follow a strain or a field, and directions in which it slides are pinned. That can leave one cell's modulus a fifth too high. The moduli are Voigt's averages, an upper bound. Neighbours are counted within 0.4 Å of the sum of their covalent radii but not across four-membered rings, and their means are over the atoms other than hydrogen. The mean bond length averages each kind of bond's median, and leaves out bonds to hydrogen. The formation energy is from the elements' crystals and molecules, whose runs had their own cutoff and k-meshes, with no correction. The electrons' responses are plain r²SCAN's. The spectrum is of independent electrons on a finer mesh, with the empty bands raised by HSE06's shift. The index is at 633 nm, from ε∞ in a finite field, with that spectrum's dispersion. A defect's absorption can pull a cell's index below √ε∞.", "check_against_measurements": {"summary": "Against measurements on deposited films, at their measured densities, this method's mean error, and its root-mean-square error in a change, were: Young's modulus 15% high and 31% (9 cases, and 4 with no value); index 31% high and 76% (10 cases, and 7 with no value); dielectric constant κ 4% low and 23% (13 cases, and 1 with no value). Over amorphous materials of all sorts, they were 1% high and 2% for 50 bond lengths, and 1% high and 13% for 53 coordination numbers. The index did no better than predicting no change. No formation energy or thermal conductivity was compared.", "properties": {"Young's modulus": {"bar": "missed, with an error in a change of 31%, against a bar of 22% and 143% for predicting no change", "least_change_taken_as_resolved": "37%"}, "dielectric constant κ": {"bar": "missed, with an error in a change of 23%, against a bar of 15% and 40% for predicting no change", "least_change_taken_as_resolved": "27%"}, "mean bond length": {"bar": "missed, with an error in a change of 2.7% among films, against a bar of 2% and 22% for predicting no change", "least_change_taken_as_resolved": "4%"}, "mean coordination number": {"bar": "missed, with an error in a change of 13% (15% among films), against a bar of 10% and 69% for predicting no change", "least_change_taken_as_resolved": "17%"}}, "failed": {"refractive index": "an error in a change of 76%, against a bar of 3.5% and 18% for predicting no change"}}, "atoms_in_the_cell": {"C": 69, "H": 34, "O": 6, "Si": 14}, "density_g_per_cm3": 1.69, "youngs_modulus_gpa": 59.814, "mean_coordination": 3.191, "mean_bond_length_angstrom": 1.602, "formation_energy_ev_per_atom": 0.034, "pressure_gpa": -1.026, "bulk_modulus_gpa": 38.362, "shear_modulus_gpa": 24.116, "hse06_gap_between_levels_at_gamma_ev": 0.289, "failures": ["It gave no response to a field. Its ε∞ was very uneven or far too large, as a level in the gap can make it, and is left out."], "structure_from_the_learned_potential": {"cubic_cell_side_angstrom": 10.994, "positions_angstrom": {"C": [[2.217, 10.27, 3.319], [10.912, 8.777, 5.611], [1.978, 7.767, 3.738], [0.819, 6.006, 0.421], [9.852, 3.418, 0.362], [10.93, 6.56, 9.217], [4.38, 8.476, 8.707], [10.874, 6.881, 1.041], [6.388, 3.186, 0.023], [4.038, 8.938, 6.363], [1.255, 6.822, 3.069], [4.834, 7.596, 9.804], [5.203, 0.959, 1.747], [9.106, 7.973, 8.82], [3.387, 10.402, 2.425], [9.415, 5.408, 3.906], [9.863, 9.023, 0.571], [9.7, 7.714, 7.459], [1.881, 5.591, 2.612], [9.953, 3.472, 10.0], [1.578, 9.173, 3.862], [0.179, 0.023, 4.359], [7.962, 1.567, 8.159], [8.41, 10.125, 8.029], [5.631, 6.42, 9.449], [7.248, 2.524, 8.946], [9.879, 7.316, 9.805], [6.63, 2.072, 10.18], [10.971, 7.155, 2.424], [4.52, 10.131, 0.184], [6.744, 4.893, 7.879], [7.679, 0.228, 8.494], [6.019, 6.123, 8.109], [4.274, 0.457, 2.673], [5.86, 2.154, 2.196], [6.288, 0.732, 10.461], [7.155, 9.42, 9.844], [5.519, 6.985, 7.082], [5.352, 0.33, 0.483], [0.442, 9.614, 4.633], [10.238, 0.852, 5.208], [7.945, 7.174, 4.663], [9.123, 6.799, 3.973], [6.997, 6.226, 5.042], [7.239, 4.88, 4.759], [1.692, 5.268, 1.287], [9.203, 1.681, 7.383], [5.905, 5.547, 10.476], [5.967, 10.421, 5.716], [6.889, 10.791, 9.591], [9.612, 0.559, 6.503], [9.993, 7.652, 0.196], [10.55, 9.878, 10.597], [3.51, 9.73, 1.2], [2.412, 8.82, 0.831], [4.562, 9.944, 5.675], [10.905, 6.752, 7.726], [9.849, 7.694, 3.116], [5.659, 6.629, 5.618], [0.874, 5.92, 9.999], [8.474, 4.472, 4.265], [6.481, 4.326, 10.206], [10.012, 8.982, 6.636], [6.945, 3.973, 8.893], [4.702, 8.115, 7.405], [6.252, 3.195, 1.421], [1.496, 0.541, 3.742], [9.353, 10.206, 6.985], [8.147, 8.999, 8.907]], "H": [[9.672, 4.434, 9.585], [5.858, 8.715, 3.102], [2.237, 4.435, 0.847], [1.782, 8.574, 1.667], [4.203, 0.986, 3.615], [7.055, 4.639, 6.88], [9.55, 4.341, 0.852], [3.88, 10.492, 5.039], [6.377, 10.501, 4.705], [2.681, 7.898, 0.322], [3.017, 7.533, 3.954], [0.866, 7.189, 7.421], [5.831, 2.314, 3.267], [10.338, 5.087, 3.441], [10.324, 9.578, 9.57], [6.945, 6.775, 2.182], [6.021, 0.426, 6.16], [7.751, 8.226, 4.852], [4.364, 4.654, 3.389], [10.795, 5.816, 7.172], [1.67, 5.344, 9.537], [2.969, 8.756, 6.257], [2.072, 1.062, 4.53], [6.6, 9.767, 6.31], [4.973, 5.792, 5.435], [6.468, 4.146, 4.956], [5.27, 7.465, 5.035], [0.335, 7.778, 5.561], [4.024, 7.284, 10.473], [5.516, 5.753, 0.473], [6.493, 4.129, 1.918], [8.951, 7.168, 6.867], [10.42, 1.92, 5.111], [8.67, 3.416, 4.116]], "O": [[0.954, 1.893, 8.134], [2.538, 2.989, 2.935], [2.749, 4.288, 5.234], [3.211, 2.892, 7.462], [3.355, 0.382, 8.342], [2.654, 2.152, 10.094]], "Si": [[2.93, 4.431, 6.877], [5.884, 8.732, 10.953], [9.036, 9.14, 2.25], [6.793, 8.244, 2.049], [10.22, 1.937, 1.564], [3.539, 10.041, 9.329], [9.491, 0.348, 3.313], [1.524, 9.917, 10.594], [2.926, 4.413, 3.6], [1.823, 1.213, 0.206], [10.502, 0.722, 10.649], [2.546, 1.814, 8.488], [1.474, 1.883, 2.375], [10.396, 2.069, 8.747]]}}, "structure_relaxed_by_dft": {"cubic_cell_side_angstrom": 10.994, "positions_angstrom": {"C": [[2.187, 10.27, 3.323], [10.856, 8.756, 5.594], [1.951, 7.765, 3.78], [0.813, 6.014, 0.41], [9.752, 3.479, 0.379], [10.912, 6.569, 9.198], [4.34, 8.457, 8.717], [10.872, 6.891, 1.05], [6.446, 3.194, 0.052], [4.06, 8.937, 6.372], [1.253, 6.803, 3.078], [4.804, 7.562, 9.818], [5.167, 0.991, 1.763], [9.083, 7.982, 8.833], [3.381, 10.399, 2.474], [9.395, 5.409, 3.831], [9.91, 9.038, 0.566], [9.644, 7.701, 7.461], [1.904, 5.599, 2.599], [9.899, 3.544, 10.013], [1.531, 9.166, 3.858], [0.119, 0.031, 4.334], [7.953, 1.557, 8.147], [8.372, 10.121, 8.02], [5.682, 6.423, 9.472], [7.277, 2.525, 8.969], [9.899, 7.357, 9.796], [6.668, 2.069, 10.196], [10.988, 7.141, 2.425], [4.53, 10.123, 0.232], [6.802, 4.906, 7.898], [7.615, 0.218, 8.441], [6.079, 6.129, 8.126], [4.245, 0.483, 2.693], [5.812, 2.189, 2.215], [6.264, 0.733, 10.455], [7.064, 9.412, 9.79], [5.573, 7.001, 7.103], [5.335, 0.339, 0.497], [0.375, 9.597, 4.601], [10.31, 0.874, 5.31], [7.969, 7.174, 4.659], [9.138, 6.799, 3.961], [7.019, 6.229, 5.046], [7.252, 4.878, 4.765], [1.693, 5.274, 1.271], [9.177, 1.712, 7.393], [5.975, 5.564, 10.502], [6.005, 10.371, 5.632], [6.803, 10.788, 9.528], [9.633, 0.562, 6.541], [10.002, 7.68, 0.196], [10.61, 9.934, 10.633], [3.559, 9.693, 1.262], [2.536, 8.719, 0.891], [4.585, 9.937, 5.663], [10.805, 6.682, 7.701], [9.881, 7.714, 3.111], [5.691, 6.636, 5.637], [0.847, 5.91, 9.989], [8.463, 4.467, 4.226], [6.541, 4.331, 10.232], [9.982, 8.975, 6.64], [6.988, 3.971, 8.916], [4.726, 8.115, 7.417], [6.276, 3.21, 1.446], [1.466, 0.55, 3.747], [9.35, 10.205, 7.008], [8.094, 8.996, 8.91]], "H": [[9.607, 4.507, 9.589], [5.944, 8.611, 3.064], [2.227, 4.437, 0.819], [1.937, 8.402, 1.724], [4.168, 1.023, 3.63], [7.128, 4.661, 6.901], [9.406, 4.391, 0.872], [3.886, 10.512, 5.065], [6.374, 10.432, 4.599], [2.832, 7.865, 0.297], [2.996, 7.556, 4.011], [0.768, 7.011, 7.283], [5.739, 2.371, 3.285], [10.281, 5.078, 3.3], [10.568, 9.558, 9.605], [7.144, 6.78, 2.047], [6.116, 0.382, 6.06], [7.77, 8.231, 4.829], [4.398, 4.62, 3.378], [10.574, 5.719, 7.225], [1.615, 5.289, 9.533], [2.983, 8.779, 6.301], [2.017, 1.053, 4.569], [6.649, 9.7, 6.203], [5.0, 5.796, 5.464], [6.48, 4.146, 4.99], [5.297, 7.471, 5.051], [0.261, 7.751, 5.521], [3.977, 7.156, 10.402], [5.585, 5.768, 0.503], [6.522, 4.143, 1.952], [8.855, 7.191, 6.891], [10.497, 1.946, 5.197], [8.649, 3.41, 4.055]], "O": [[0.934, 2.032, 8.134], [2.496, 3.0, 2.97], [2.766, 4.341, 5.234], [3.242, 2.833, 7.407], [3.206, 0.315, 8.337], [2.707, 2.152, 10.074]], "Si": [[2.939, 4.39, 6.878], [5.84, 8.713, 10.937], [9.09, 9.19, 2.27], [6.888, 8.243, 1.97], [10.19, 1.997, 1.555], [3.453, 9.986, 9.327], [9.453, 0.426, 3.319], [1.595, 9.968, 10.814], [2.95, 4.423, 3.594], [1.766, 1.277, 0.165], [10.499, 0.784, 10.607], [2.525, 1.819, 8.471], [1.452, 1.895, 2.377], [10.373, 2.164, 8.755]]}}, "run_times": ["melt and quenches on learned NEPs in LAMMPS, and an anneal on PET-MAD-S 1.6, 6 runs (120 to 123 atoms): 3,406 to 7,183 s each on 4 vCPUs (AMD EPYC, Intel Xeon).", "r²SCAN+rVV10 relaxation in VASP, 5 runs (120 to 123 atoms): 306 to 1,178 s each on 16 vCPUs (AMD EPYC, Intel Xeon).", "r²SCAN response to a field in VASP, 4 runs (121 to 123 atoms): 1,753 to 2,627 s each on 16 vCPUs (AMD EPYC).", "a step, with no result, 4 runs: 9,788 to 16,373 s each on 16 vCPUs (AMD EPYC).", "r²SCAN+rVV10 elastic constants in VASP, 5 runs (120 to 123 atoms): 769 to 1,408 s each on 16 vCPUs (AMD EPYC, Intel Xeon).", "HSE06 levels in VASP, 4 runs (121 to 123 atoms): 82 to 134 s each on 16 vCPUs (AMD EPYC, Intel Xeon).", "r²SCAN optical spectrum in VASP, 4 runs (121 to 123 atoms): 475 to 748 s each on 16 vCPUs (AMD EPYC, Intel Xeon).", "r²SCAN+rVV10 force constants in VASP, with no result: 473 s on 16 vCPUs (Intel Xeon).", "r²SCAN+rVV10 force constants in VASP (123 atoms): 796 s on 16 vCPUs (AMD EPYC)."]}